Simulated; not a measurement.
{"fragment": "I", "formula": "I", "covered_by": "(MeCp)*, 3 in the cell, or 1.9 a nm²", "abbreviations": {"MeCp": "methylcyclopentadienyl, C6H7"}, "face": "Ru(0001)", "about": "Part of a network of reactions for the thermal atomic layer deposition of Ru on itself. The slab was cut from the crystal at rev-vdW-DF2's lattice (a = 2.711, c = 4.276 Å), and is 6.4 Å thick, with its lowest 50% of atoms held. In rev-vdW-DF2's tests of this slab with Cl, CO and an adatom, a finer k-mesh than the energies' moved an energy of adsorption by up to 0.01 eV (0.5%), a wider cell (where the site was the same) by 0.01 eV (0.6%), and more held layers by 0.07 eV (3.3%), where the percentages are of those energies' mean size.", "method": "Plane-wave PAW DFT in our DFT code. rev-vdW-DF2 made the structures and vibrations, from starts that learned potentials proposed, and r²SCAN+rVV10, optB88-vdW and RPBE are single points on those structures. optB88-vdW is close kin to rev-vdW-DF2, so their agreement shows little. RPBE has no dispersion, so it binds large fragments too weakly, to the slab and to each other. A star marks what is adsorbed. Energies are electronic, with no zero-point energy unless they say so. PET-MAD ran with D3 dispersion. The slab is Ru100, with its lowest 50 atoms held, in a cell of 1.59 nm² by 22.5 Å, with a dipole correction. Its k-mesh is 2×2 shifted for structures and 3×3 shifted for energies, which are extrapolated from a Gaussian smearing of 0.2 eV. Each energy had a search for lower electronic states. rev-vdW-DF2's also tested for a magnet, and the other methods have spin only where it found one. In a bond or a structure the slab's atoms are marked (s) and the layer's (l), and z is from the slab's highest atom under the layer alone. Atoms count as bonded within 1.22 times the sum of their covalent radii plus 0.1 Å, and hollows of different stacking aren't told apart. Wavenumbers are with the slab held still, so by the reduced mass the stretch of a bond to one of its atoms is too low, by up to about half where that atom is much the lighter. The layer is held still too, so the stretch of a heavy atom's bond to one of its light atoms can be several times too low. The layer's copies are spectators, and whatever the equation names is added to them. Every structure has that same count, which stay whole on the slab but are arranged anew, and its energy is taken against the layer alone, as its own search arranged it, which needn't be the lowest way. What is added can squeeze the spectators into the rest of a small cell, which can cost more than on a wide face at this coverage. Only a metal atom that is added, bare or in a complex, may bond to spectators, and not if one of its ligands is their like. Any other bond to one counts as another species, and so as another step. Whether such a layer would form, or last at a process's temperature, isn't tested here.", "the_layer_alone_in_rev-vdW-DF2": {"copies_by_their_bonds": {"C to 1 Ru (×5)": 2, "C to 1 Ru (×4); C to 2 Ru": 1}}, "known_errors": ["Against 9 binding energies of H, O and small molecules on Ru, Rh and Ir, derived from measurements, the mean absolute error was 0.33 eV (29% of the mean size) in rev-vdW-DF2, 0.49 (43%) in r²SCAN+rVV10, 0.33 (29%) in optB88-vdW and 0.29 (25%) in RPBE. In rev-vdW-DF2, all of them were too strong. RPBE's error is mostly that of NH₃ and two alkanes, which it binds too weakly or not at all. In rev-vdW-DF2, 7 differences between them of over 0.2 eV (0.61 on average) were 25% off, and 100% had the right sign. So rev-vdW-DF2 missed our pass mark (0.2 eV and 25%, with differences under 50% off and 85% right in sign). Trends between faces are barely tested. No measured case had a halogen, a precursor or a large ligand, or was on Mo or a compound.", "That check is of clean faces. Among spectators only two values were checked, water's binding among O on Ru and CO's barrier to burning among O on Rh (with 0.44 of a layer, against the measured 0.5), and the mean absolute error was 0.18 eV (20% of the mean size) in rev-vdW-DF2, 0.33 (37%) in r²SCAN+rVV10, 0.18 (21%) in optB88-vdW and 0.27 (30%) in RPBE. These are too few for a pass.", "A lower arrangement may exist. A fragment that is no step's reactant has seldom had such a start.", "Of 161 random states and tops on covered faces, a search twice as long from another seed found one lower by over 0.1 eV for 29 (18%), by 1.12 eV at most, and only a higher one for 25. It found one for 1 of the 2 that had none.", "In 14 random cases with no spin in the narrower cells, VASP's r²SCAN+rVV10 gave the saddles' heights over their two ends within 0.008 eV of this program's on average (1.0% of their mean size), and 0.04 eV at worst."], "search": "The learned potential PET-MAD relaxed 73 starts, and then 32 changes to the lowest. Some were set aside, as it bonded to a spectator (1 start). Another learned potential relaxed the lowest again. DFT relaxed 4 of the proposed structures.", "reaction": "I(g) → I*", "its_energy_eV": {"covered": {"rev-vdW-DF2": -3.67, "r²SCAN+rVV10": -3.89, "optB88-vdW": -3.6, "RPBE": -2.87, "range": "1.02 eV, 29% of their mean size (0.29 eV without RPBE)", "signs": "agree"}, "clean": {"rev-vdW-DF2": -3.7, "r²SCAN+rVV10": -3.9, "optB88-vdW": -3.61, "RPBE": -2.98}}, "rise_from_the_clean_face_eV": {"rev-vdW-DF2": 0.03, "r²SCAN+rVV10": 0.02, "optB88-vdW": 0.01, "RPBE": 0.11, "range": "0.10 eV, of values near zero (0.02 eV without RPBE)", "signs": "too near zero to tell"}, "in_rev-vdW-DF2": {"bonded": "I to 3 Ru", "bonded_on_the_clean_face": "I to 3 Ru", "bonds_to_the_slab_Å": {"I1–Ru(s)": [2.75, 2.75, 2.77]}, "bader_charge_e": -0.23, "work_function_eV": {"the_layer_alone": 3.84, "with_it": 3.8}, "wavenumbers_cm-1": "57 63 120", "to_the_nearest_spectators_Å": ["I1–H(l) 3.41", "I1–H(l) 3.62", "I1–H(l) 3.81"], "structure_Å": "I1 0.00 0.00 2.16; Ru(s) -1.32 -0.80 -0.12; Ru(s) 1.41 -0.80 -0.09; Ru(s) 0.03 1.55 -0.11; H(l) -2.13 -2.63 2.53; H(l) -3.41 1.21 2.27; H(l) -1.94 3.26 2.52"}, "notes": ["Some of the clean face's values are from a cell of another width."], "run_times": ["a search for a fragment's layers with the learned potential PET-MAD (217 atoms): 6,153 s on 16 vCPUs (AMD EPYC).", "anneals by molecular dynamics, and relaxations with a learned potential, and not DFT (139 atoms): 61 s on one shared H100.", "relaxations with a learned potential, and not DFT, 2 runs (139 to 140 atoms): 1 to 2 s each on one shared H100.", "rev-vdW-DF2 relaxation of a slab in our DFT code, 8 runs (139 to 140 atoms): 254 to 814 s each on 16 vCPUs (AMD EPYC, Intel Xeon).", "rev-vdW-DF2 single point on a slab in our DFT code, with a search for lower electronic states, 4 runs (139 to 140 atoms): 71 to 1,580 s each on 16 vCPUs (AMD EPYC, Intel Xeon).", "a search for a fragment's poses with the learned potential PET-MAD (101 atoms): 86 s on 16 vCPUs (Intel Xeon).", "a search for a fragment's poses among spectators with the learned potential PET-MAD (140 atoms): 482 s on 16 vCPUs (Intel Xeon).", "r²SCAN+rVV10 single point on a slab in our DFT code, with a search for lower electronic states, 2 runs (139 to 140 atoms): 377 to 671 s each on 16 vCPUs (AMD EPYC, Intel Xeon).", "optB88-vdW single point on a slab in our DFT code, with a search for lower electronic states, 2 runs (139 to 140 atoms): 137 to 216 s each on 16 vCPUs (Intel Xeon).", "RPBE single point on a slab in our DFT code, with a search for lower electronic states, 2 runs (139 to 140 atoms): 64 to 100 s each on 16 vCPUs (AMD EPYC).", "rev-vdW-DF2 force constants of an adsorbate by finite differences in our DFT code (140 atoms): 378 s on 16 vCPUs (Intel Xeon)."]}